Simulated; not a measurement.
{"formula": "LiAlF4", "space_group": "P2_1/c", "property": "electric field gradients and quadrupole couplings", "method": {"name": "r²SCAN", "program": "dft", "known_error": "In our tests on 74 crystals, 83 quadrupole couplings of various elements lay typically 10% from the measured ones, and within 25% four times in five, though small ones can be far off."}, "notes": ["The gradients are for atoms at rest. Vzz is the tensor's principal value of largest size. A coupling is the size of eQVzz/h, for the isotope's tabulated quadrupole moment Q (Stone, IAEA, INDC(NDS)-0833, 2021). A site's number counts its element's sites in the structure's order.", "The remaining notes are on the crystal's structure and ground state.", "The gap of a halide in r²SCAN is typically 25 to 35% too narrow, by our tests."], "structure": {"cell": {"a": 5.353, "b": 4.487, "c": 5.253, "beta": 113.18}, "sites": [["Li", "2a", 0, 0, 0], ["Al", "2d", 0.5, 0, 0.5], ["F", "4e", 0.1822, 0.1761, 0.3734], ["F", "4e", 0.3726, 0.7233, 0.6794]], "relaxed_in": "r²SCAN", "starting_structure": "a calculated one, made by putting other elements into a structure from the Materials Project or the Crystallography Open Database and relaxing it with the learned potential PET-OMat"}, "values": {"sites": {"Li": {"Vzz_1e21_V_per_m2": 0.154, "asymmetry": 0.36, "isotope": "7Li", "quadrupole_coupling_size_MHz": 0.149, "highest_NQR_line_MHz": 0.076}, "Al": {"Vzz_1e21_V_per_m2": -2.86, "asymmetry": 0.15, "Vzz_axis": "towards a neighbouring F", "isotope": "27Al", "quadrupole_coupling_size_MHz": 10.1, "highest_NQR_line_MHz": 3.03}, "F1": {"Vzz_1e21_V_per_m2": 7.2, "asymmetry": 0.55}, "F2": {"Vzz_1e21_V_per_m2": 9.53, "asymmetry": 0.44}}}, "ground_state": {"method": "r²SCAN", "program": "dft", "energy_above_hull_meV_per_atom": 10, "magnetic_order": "none"}, "notes_on_the_results": {"notes": ["Among the atoms of Al, Vzz lies along 2 different directions.", "By Löwdin's projections, Al's p orbital along the axis of Vzz holds 0.37 electrons, and the two across it 0.36 each on average. These counts move charge from anions to cations, so they compare only between sites with like neighbours, and to about 0.03 electron. In our tests an imbalance of under 0.2 electron followed the gradient poorly."]}, "run_times": {"this_property": ["r²SCAN single point with electric field gradients (12 atoms, 350 k-points): 22 s on 4 vCPUs (Intel Xeon).", "r²SCAN single point (12 atoms, 350 k-points): 28 s on 4 vCPUs (Intel Xeon).", "Together these used 3.3 vCPU-minutes."]}}